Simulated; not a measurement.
{"formula": "InGaAs2", "space_group": "I-42d", "property": "point defect", "of": {"defect": "As vacancy"}, "method": {"name": "HSE06 supercell at one k-point, with the atoms held where r²SCAN+rVV10 left them after a search in PBEsol, and corrected for its size", "program": "VASP 6.6.1, with our DFT code for the band gap and the permittivities, and pydefect 0.10.1 for the correction", "known_error": "Seven anion vacancies' levels were 0.5 eV from measured ones on average."}, "notes": ["A shallow level's depth isn't the hybrid's own, since the model takes its mass and permittivity from the study in r²SCAN."], "caution": "Some of these results are doubtful; see the notes after them.", "values": {"host_band_gap_eV": 0.86, "stable_charges": [1, 0], "transition_levels": [{"charges": "+1/0", "above_valence_band_eV": 0.86, "below_conduction_band_eV": 0.0, "kind": "shallow donor"}]}, "structure": {"cell": {"a": 5.875, "c": 11.654}, "sites": [["In", "4a", 0, 0, 0], ["Ga", "4b", 0, 0, 0.5], ["As", "8d", 0.2757, 0.25, 0.125]], "relaxed_in": "r²SCAN+rVV10", "starting_structure": "a calculated one from the Alexandria database"}, "ground_state": {"method": "r²SCAN+rVV10", "program": "our DFT code", "energy_above_hull_meV_per_atom": 8, "magnetic_order": "none"}, "notes_on_the_results": {"notes": ["Charges from +3 to −3 were calculated, in a supercell of 48 atoms whose images lie 11.0 Å apart. There, at one mean-value k-point, away from Γ, VASP relaxed 19 defect structures with PBEsol, and then, with r²SCAN+rVV10, the best at each charge that the defect held. A relaxation stops, often at its first step in the second functional, once it is predicted to gain under 4 meV more in the first or 8 meV in the second, and that gain is counted. One that runs out of steps may have up to 50 meV left. The size correction (after Kumagai and Oba) uses a static permittivity of 13.8 to 13.9 by axis, from our DFT code's perturbation theory with r²SCAN. That functional gives this crystal a direct gap of only 0.53 eV, so the permittivity is a rough one, from a coarse k-mesh that avoids the points of high symmetry.", "VASP then ran HSE06 on four of the defect's structures and on the perfect cell, with the atoms held. Those are the states that were stable in r²SCAN or might become so, and the hybrid hasn't tested any other charge. The valence-band top is the perfect cell's highest level, moved by r²SCAN's step from its k-point to the true top, and the gap of 0.9 eV is HSE06's by our DFT code.", "As the Fermi level rises through the gap, the defect's charge goes from +1 to 0. (+1/0) is shallow: no deeper state of its electron was found, and a hydrogen-like model with a calculated band mass of 0.058 free-electron masses binds it by under 0.01 eV. No negative state was found to be stable in the gap (though the crossing (+1/−1) lies only 0.13 eV inside the conduction band).", "Counting from the valence-band top, the study from r²SCAN+rVV10's energies, in the same gap, has (+1/−1) at 0.83 eV.", "At a charge of +1, its 2 nearest Ga (at first 2.45 Å away) move about 0.4 Å outwards, and its 2 nearest In (at first 2.63 Å away) move about 0.5 Å inwards.", "The remaining notes are on the crystal's structure and ground state.", "Only estimates put some other structures of this formula higher, so one may still be lower. They rest partly on a stored DFT result in our DFT code's r²SCAN, shifted by a fit to the scale of our DFT code's r²SCAN+rVV10, and partly on a structure that a learned potential relaxed, and DFT didn't.", "At its size, the gap in r²SCAN+rVV10 is typically 20 to 40% too narrow, by our tests, and can be under half the real one."]}, "run_times": {"this_property": ["Our DFT code, r²SCAN single point, 2 runs (8 atoms): 7 s (75 k-points) and 13 s (200 k-points) on 4 vCPUs (AMD EPYC).", "Our DFT code, r²SCAN single point with band energies, 3 runs (8 atoms): from 10 s (5×5×5 k-mesh, bands at 4 k-points) to 21 s (147 k-points, bands at 70 k-points) on 4 vCPUs (AMD EPYC), summing to 42 s.", "Our DFT code, HSE06 single point (8 atoms, 75 k-points): 31 s on 16 vCPUs (AMD EPYC).", "Our DFT code, r²SCAN DFPT permittivity and Born charges with their ground state (8 atoms, 75 k-points): 9.6 min on 4 vCPUs (AMD EPYC).", "Our DFT code, r²SCAN DFPT Γ-point phonons with their ground state (8 atoms, 75 k-points): 8.4 min on 16 vCPUs (AMD EPYC).", "pydefect, finite-size charge corrections, 24 runs: 2 to 3 s each on 4 vCPUs (AMD EPYC), summing to 50 s.", "Its runs, timed or not, include those on the perfect crystal, and the semilocal search for the defect's structures."]}}